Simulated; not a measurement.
{"formula": "Ra4YMn3O12", "space_group": "R-3m", "property": "orbital make-up of the electronic states", "method": {"name": "r²SCAN+U (U = 1.7 eV on Mn), with Löwdin's projections of the states", "program": "our DFT code", "known_error": "In our tests on eleven compounds of Cr to Ni, VASP's U, which acts on other orbitals than our DFT code's, gave the d states 1 to 9 points more of the valence edge, in one made the lowest empty state another band's, and moved the d states' centre up by up to 0.4 eV and the anion's p down by up to 0.6 in the five where those were compared, while another choice of orbitals often changes a share by 10 to 60% of itself."}, "notes": ["Our DFT code projects the states on free atoms' orbitals, made orthogonal by Löwdin's method, and our own script averages over energy, so counts and shares are approximate.", "A shell's centre is the mean energy of the middle 80% of its filled states, over all its element's atoms, and its marks are the means around their 10% and 90% points. Its count includes its share of the bonds, so a formally empty shell has one too.", "What a shell has below the lowest energy that is counted, as in the 2s bands of N, O and F, is left out, so its count can be short.", "Energies are from the Fermi level, and states are counted down to −12 eV. A shell may have gaps between its marks, so its centre is a mean and needn't be a level. Weight in a distant band can pull a mark far out, and the centre too.", "The U lowers the filled states of the shell that it acts on and raises the empty ones, so these figures depend on its size.", "Densities of states are of both spins, and are converged to about 5%, except beside narrow peaks and in dips. Those at the Fermi level are averaged over about 0.1 eV, so beside a steep edge they take in its tail.", "The rest of the states lies in shells that aren't named, such as most elements' outer s, or in no orbital, as between the atoms. Most metals' empty p shells aren't projected on, so their neighbours' counts and shares take in part of that weight.", "The empty d shell of Ra is projected on for the shares, and not for the counts.", "The d shells of Ra and Y are wide enough to take in part of the neighbours' states, so their weight in the filled states and at the Fermi level can be too high.", "The values leave out spin–orbit coupling.", "The remaining notes are on the crystal's structure and ground state.", "Nearly all the compounds of Ra from which the hull is built are copies of like elements' compounds, so a missing competing phase is likelier than usual.", "r²SCAN+U can choose the wrong magnetic order, or give one to a crystal that really has none."], "caution": "The crystal's structure or ground state is in some doubt; see the notes after the results.", "structure": {"cell": {"a": 5.904, "c": 28.729}, "sites": [["Ra", "6c", 0, 0, 0.1301], ["Ra", "6c", 0, 0, 0.2848], ["Y", "3a", 0, 0, 0], ["Mn", "3b", 0, 0, 0.5], ["Mn", "6c", 0, 0, 0.4109], ["O", "18h", 0.1425, 0.8575, 0.4579], ["O", "18h", 0.1543, 0.8457, 0.6223]], "relaxed_in": "r²SCAN+U (U = 1.7 eV on Mn)", "starting_structure": "a guess, made by putting other elements into another crystal's structure, with its cell estimated from like compounds, by learned potentials and a fit to DFT's volumes"}, "values": {"filled_shells": {"Y 4d": {"electrons_per_atom": 1.4, "centre_eV": -2.54, "lower_mark_eV": -6.4, "upper_mark_eV": -0.9}, "Mn 3d": {"electrons_per_atom": 4.8, "centre_eV": -3.52, "lower_mark_eV": -5.1, "upper_mark_eV": -0.8}, "O 2p": {"electrons_per_atom": 5.1, "centre_eV": -1.93, "lower_mark_eV": -4.1, "upper_mark_eV": -0.3}}, "states_at_the_fermi_level_per_eV_per_atom": 0.6, "mean_states_per_eV_per_atom_in_ranges_from_the_fermi_level": {"−1.5 to 0 eV": 1.04, "−0.3 to 0 eV": 1.03, "0 to 0.3 eV": 0.18, "0 to 1.5 eV": 0.035}, "shares_at_the_fermi_level_percent": {"O 2p": 78, "Mn 3d": 16, "Ra 6d": 2, "the rest": 3}, "states_at_the_fermi_level_per_eV_per_atom_of_its_element": {"Ra 6d": 0.055, "Y 4d": 0.05, "Mn 3d": 0.65, "O 2p": 0.78}}, "ground_state": {"method": "r²SCAN+U", "program": "our DFT code", "energy_above_hull_meV_per_atom": 5, "magnetic_order": "ferromagnetic"}, "notes_on_the_results": {"notes": ["Within 1.5 eV of the Fermi level the density of states, per eV and atom and averaged over about 0.1 eV, is highest (1.46) at −0.55 eV. It stays above half of that from −1.18 to −0.03 eV. Within 1.5 eV of the Fermi level it is lowest (0.000) at +1.45 eV.", "The remaining notes are on the crystal's structure and ground state.", "The electrons with a U may settle in several states, and this is the lowest that a search found in this cell.", "The ground state's Fermi level lies about 0.2 eV below a gap of about 2.6 eV, with 1 hole between them for every 20 atoms. A functional without exact exchange, or a high symmetry, can spread out a carrier that the real crystal traps.", "The crystal comes out as a metal with its U, which suits insulators: a U favours moments, and an order of charges or orbitals that would open a gap can be missed."]}, "run_times": {"this_property": ["Our DFT code, r²SCAN+U single point with density of states, 2 runs (20 atoms, 7×7×7 k-mesh, 13×13×13 k-mesh for the density of states, spin-polarised): 93 s to 3.3 min each on 16 vCPUs.", "Of these, the runs added for the analysis of the shells (methods run: r²SCAN+U) used 53 vCPU-minutes.", "Of these, the runs added for the analysis of the Fermi level (methods run: r²SCAN+U) used 25 vCPU-minutes.", "A calculation may also rest on runs that weren't added for it."]}}